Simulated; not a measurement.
{"formula": "Li3Mg2PdO6", "space_group": "C2/m", "property": "electric field gradients and quadrupole couplings", "method": {"name": "r²SCAN", "program": "dft", "known_error": "In our tests on 74 crystals, none a known magnet or with a U, 83 quadrupole couplings lay typically 10% from the measured ones, but small ones can be far off, and in four salts with nearly degenerate d orbitals Fe's Mössbauer splittings were mostly 1.6 to 3 times too large."}, "notes": ["The gradients are for atoms at rest. Vzz is the tensor's principal value of largest size. A coupling is the size of eQVzz/h, for the isotope's tabulated quadrupole moment Q (Stone, IAEA, INDC(NDS)-0833, 2021). A site's number counts its element's sites in the structure's order.", "The gradients are those of the magnetic state, whose order, uneven filling of the orbitals or slight distortion can give a site a gradient or an asymmetry that the structure's symmetry forbids. Where it makes a site's atoms differ, the largest is given. An NQR line leaves out the hyperfine field of that order, which would split it.", "The remaining notes are on the crystal's structure and ground state.", "Without a U, r²SCAN can turn an insulating oxide or halide with moments into a metal.", "r²SCAN can give a metal moments that are too large, or that the real one lacks, and can choose the wrong order."], "structure": {"cell": {"a": 5.133, "b": 8.905, "c": 5.067, "beta": 109.69}, "sites": [["Li", "2a", 0, 0, 0], ["Li", "4g", 0, 0.3388, 0], ["Mg", "4h", 0, 0.1673, 0.5], ["Pd", "2d", 0, 0.5, 0.5], ["O", "4i", 0.2555, 0, 0.7319], ["O", "8j", 0.2383, 0.3394, 0.7341]], "relaxed_in": "r²SCAN", "starting_structure": "a calculated one from the Alexandria database"}, "values": {"sites": {"Li1": {"Vzz_1e21_V_per_m2": 0.13, "asymmetry": 0.26, "isotope": "7Li", "quadrupole_coupling_size_MHz": 0.129, "highest_NQR_line_MHz": 0.065}, "Li2": {"Vzz_1e21_V_per_m2": -0.07, "asymmetry": 0.56, "isotope": "7Li", "quadrupole_coupling_size_MHz": 0.072, "highest_NQR_line_MHz": 0.038}, "Mg": {"Vzz_1e21_V_per_m2": 0.31, "asymmetry": 0.04, "Vzz_axis": "at 56° to its shortest bond (to O)", "isotope": "25Mg", "quadrupole_coupling_size_MHz": 1.51, "highest_NQR_line_MHz": 0.453}, "Pd": {"Vzz_1e21_V_per_m2": null}, "O1": {"Vzz_1e21_V_per_m2": 10.7, "asymmetry": 0.31, "isotope": "17O", "quadrupole_coupling_size_MHz": 6.6, "highest_NQR_line_MHz": 1.94}, "O2": {"Vzz_1e21_V_per_m2": 11.1, "asymmetry": 0.26, "isotope": "17O", "quadrupole_coupling_size_MHz": 6.88, "highest_NQR_line_MHz": 2.04}}}, "ground_state": {"method": "r²SCAN", "program": "dft", "energy_above_hull_meV_per_atom": 38, "magnetic_order": "ferromagnetic"}, "notes_on_the_results": {"notes": ["In 10²¹ V/m², Vzz comes out as +3.04 (asymmetry 0.19) at Pd. That isn't given as a value, since it's what is left of large parts that cancel, on which our codes have disagreed.", "At Li1, Li2, O1 and O2, a coarser mesh of k-points may change the gradient by up to a quarter, or by 0.04 × 10²¹ V/m² where it is small.", "The remaining notes are on the crystal's structure and ground state.", "The ground state's Fermi level lies about 0.4 eV below a gap of about 2.0 eV, with 1 hole between them for every 12 atoms."]}, "run_times": {"this_property": ["r²SCAN single point with electric field gradients, 2 runs (12 atoms, spin-polarised): 36 s (840 k-points) and 47 s (1,617 k-points) on 16 vCPUs."]}}